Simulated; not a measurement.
{"formula": "Ru2Ge3", "space_group": "P-4c2", "property": "the gap and the moments in a hybrid functional", "method": {"name": "a hybrid functional, starting from the crystal as relaxed in r²SCAN", "program": "dft", "settings": {"hybrid": "B3LYP"}, "run_in": "B3LYP", "as_run": ["The DFT code calculated the crystal as relaxed in r²SCAN, with no atom moved, in B3LYP, which has 20% exact exchange at every range, with parameters fitted to molecules."], "in_general": "Bands and any moments are made self-consistent in the hybrid from the ground state's magnetic order, with atoms held and without spin–orbit coupling. The less a crystal screens, the more exact exchange it needs. In our tests against 125 nonmagnetic solids' measured gaps, HSE06 was mostly nearer where PBE0 gave under 5 eV, which averaged 0.5 too wide. PBE0 was nearer above. Beyond 6.5 eV both fell short. The DFT code gives the levels and the moments, and our own scripts find the band edges among them."}, "notes": ["The DFT code calculated the crystal as relaxed in r²SCAN, with no atom moved, in B3LYP, which has 20% exact exchange at every range, with parameters fitted to molecules."], "values": {"band_gap_by_B3LYP_in_eV": 1.22}, "structure": {"cell": {"a": 5.736, "c": 9.278}, "sites": [["Ru", "2a", 0, 0, 0.25], ["Ru", "2d", 0.5, 0.5, 0], ["Ru", "4i", 0, 0.5, 0.1233], ["Ge", "4e", 0.3265, 0.3265, 0.25], ["Ge", "8j", 0.1517, 0.2823, 0.9143]], "relaxed_in": "r²SCAN", "starting_structure": "a calculated one from the Materials Project"}, "notes_on_the_results": {"notes": ["Band gap (B3LYP): 1.22 eV, direct, at Γ. r²SCAN's own gap is 0.46 eV, and direct."]}, "run_times": {"this_calculation": ["B3LYP single point (20 atoms, 75 k-points): 83 s on 16 vCPUs (Intel Xeon).", "B3LYP single point with band energies (20 atoms, 75 k-points, bands at 4 k-points): 1.9 min on 16 vCPUs (AMD EPYC).", "Together these used 53 vCPU-minutes."]}}